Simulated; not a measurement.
{"formula": "HgCd3Te4", "space_group": "P-4m2", "property": "point defect", "of": {"defect": "Li on Cd's site", "site": ["Cd", "1d", 0, 0, 0.5]}, "method": {"name": "r²SCAN+rVV10 supercell at one k-point, searched from several starting structures in PBEsol, corrected for its size, and set against HSE06's band edges", "program": "VASP 6.6.1, with our DFT code for the band edges and the permittivity, and pydefect 0.10.1 for the correction", "known_error": "Twenty-four acceptors' levels were 0.26 eV from measured ones on average, and mostly too deep; formation energies were 0.5 eV off for Schottky and Frenkel pairs, nearly all in halides, and a like calculation of neutral oxygen vacancies was 0.8 eV off."}, "notes": ["Only the nearest neighbours are listed, so longer bonds may be left out.", "The remaining notes are on the crystal's structure and ground state.", "The ground state's two gaps alone don't show whether spin–orbit coupling has inverted the bands.", "Without spin–orbit coupling, a narrow gap in r²SCAN+rVV10 of a compound of Sb, Te, Hg or Tl can be too wide as well as too narrow.", "With spin–orbit coupling a gap in r²SCAN+rVV10 is usually too narrow, unless the bands are inverted, so it needn't be nearer the real one than the gap without."], "caution": "Some of these results are doubtful; see the notes after them.", "structure": {"cell": {"a": 4.611, "c": 13.03}, "sites": [["Hg", "1a", 0, 0, 0], ["Cd", "1d", 0, 0, 0.5], ["Cd", "2f", 0.5, 0.5, 0.2501], ["Te", "2g", 0, 0.5, 0.1256], ["Te", "2g", 0, 0.5, 0.625]], "relaxed_in": "r²SCAN+rVV10", "starting_structure": "a calculated one from the Alexandria database"}, "values": {"host_band_gap_eV": 1.11, "stable_charges": [0, -1], "transition_levels": [{"charges": "0/-1", "above_valence_band_eV": 0.03, "below_conduction_band_eV": 1.08, "kind": "shallow acceptor"}], "formation_energy_with_fermi_level_at_valence_band_top_eV": {"+1": 1.32, "0": 0.75, "-1": 0.78}, "formation_energy_with_fermi_level_in_mid_gap_eV": 0.23, "growth_for_these_energies": {"favours_the_defect": "most", "chemical_potentials_from_elements_at_0_K_eV": {"Li": -1.77, "Cd": -1.03}, "in_equilibrium_with": ["elemental Te", "solid HgTe from the Materials Project", "solid Li₂Te from the Materials Project"]}}, "ground_state": {"method": "r²SCAN+rVV10", "program": "our DFT code", "energy_above_hull_meV_per_atom": 3, "magnetic_order": "none"}, "notes_on_the_results": {"notes": ["Charges from +1 to −1 were calculated, in a supercell of 48 atoms whose images lie 10.3 Å apart. There, at one mean-value k-point, away from Γ, VASP relaxed nine defect structures with PBEsol, and then, with r²SCAN+rVV10, the best at each charge that the defect held. A relaxation stops, often at its first step in the second functional, once it is predicted to gain under 4 meV more in the first or 8 meV in the second, and that gain is counted. One that runs out of steps may have up to 50 meV left. The size correction (after Kumagai and Oba) uses a static permittivity of 12.3 to 13.4 by axis. Of two sites it is on the one that is lowest at a charge of −1, by 0.00 eV in PBEsol. Its other charges were started only there, and on another site its levels may differ.", "Aligned by the mean electrostatic potential, HSE06's valence-band top lies 0.22 eV below r²SCAN+rVV10's, and its conduction-band bottom 0.20 eV above r²SCAN+rVV10's, whose gap is 0.70 eV with the supercell's settings. These values leave out spin–orbit coupling, which narrows the ground state's gap by 0.25 eV. Unless it is said below, a deep level stays put while those edges move, so its depth changes by that edge's shift.", "The level (0/−1) is shallow: no deeper state of its hole was found by a search that began in PBEsol, and a hydrogen-like model with a calculated band mass of 0.4 free-electron masses binds it by roughly 0.032 eV. No positive state was found to be stable in the gap (though the crossing (+1/−1) lies only 0.27 eV inside the valence band).", "At a charge of −1, it has 4 Te at 2.74 Å, where Cd had 4 Te at 2.82 Å.", "At a charge of +1 it or the atoms near it can rearrange, but the best such structure that was found misses being stable by 0.57 eV where it comes nearest: it has 4 Te at 2.59 to 2.79 Å, where Cd had 4 Te at 2.82 Å, and lies 0.6 Å off the site, and 2 Te atoms have moved 0.9 Å towards the defect's site.", "These energies put the crystal 3 meV per atom above its competing phases of other formulas, which is within the functional's error, so it is taken as level with them, which narrows the chemical potentials' range or fixes them.", "With the Fermi level less than 0.33 eV below the conduction-band bottom its energy is below zero, so it would form until it had pushed the Fermi level back."]}, "run_times": {"this_property": ["Our DFT code, r²SCAN single point, 2 runs (8 atoms): 8 s (32 k-points) and 12 s (128 k-points) on 4 vCPUs (AMD EPYC).", "Our DFT code, r²SCAN single point with band energies, 3 runs (8 atoms): from 11 s (100 k-points, bands at 3 k-points) to 29 s (100 k-points, bands at 63 k-points) on 4 vCPUs (AMD EPYC), summing to 52 s.", "Our DFT code, HSE06 single point (8 atoms, 50 k-points): 45 s on 16 vCPUs (AMD EPYC).", "Our DFT code, r²SCAN DFPT Γ-point phonons, permittivity and Born charges with their ground state (8 atoms, 128 k-points, further k-points of its own for the field's response): 83 s on 16 vCPUs (AMD EPYC).", "pydefect, finite-size charge corrections, 8 runs: 2 to 3 s each on 4 vCPUs (Intel Xeon), summing to 18 s.", "Its runs, timed or not, include those on the perfect crystal, and any on an element, but not those behind its hull of competing phases."]}}